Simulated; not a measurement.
{"formula": "TiO2", "space_group": "C2/m", "property": "point defect", "of": {"defect": "interstitial Li"}, "method": {"name": "r²SCAN supercell at one k-point, searched from several starting structures in PBEsol, corrected for its size, and set against HSE06's band edges", "program": "VASP 6.6.1, with our DFT code for the band edges and the permittivity, and pydefect 0.10.1 for the correction", "known_error": "This sort of defect wasn't checked systematically, but donors' levels deeper than 0.1 eV were 0.4 eV from measured ones on average, and anion vacancies' 0.6 eV; formation energies were 0.5 eV off for Schottky and Frenkel pairs, nearly all in halides, and a like calculation of neutral oxygen vacancies was 0.8 eV off."}, "notes": ["Charges from +1 to −1 were calculated, in a supercell of 96 atoms whose images lie 9.9 Å apart. There, at one mean-value k-point, away from Γ, VASP relaxed four defect structures with PBEsol, and then, with r²SCAN, the best at each charge that the defect held. A relaxation stops, often at its first step in the second functional, once it is predicted to gain under 4 meV more in the first or 8 meV in the second, and that gain is counted. One that runs out of steps may have up to 50 meV left. The size correction (after Kumagai and Oba) uses a static permittivity of 26 to 32 by axis.", "Only its likeliest places were calculated, so a lower one may have been missed. Only the nearest neighbours are listed, so longer bonds may be left out. In such a compound of Ti, HSE06's gap may be too wide as well as too narrow, and the levels' depths err with it. The edges' error also passes into the formation energies of charged states, and of those with a shallow or localised carrier.", "The remaining notes are on the crystal's structure and ground state.", "In a wide-gap oxide of Ti, V, Nb, Ta, Mo or W, the gap in r²SCAN is typically 0 to 15% below the measured edge of absorption, by our tests."], "caution": "Some of these results are doubtful; see the notes after them.", "values": {"host_band_gap_eV": 4.38, "stable_charges": [1, 0], "further_charges_may_be_stable": true, "transition_levels": [{"charges": "+1/0", "above_valence_band_eV": null, "below_conduction_band_eV": null}], "formation_energy_with_fermi_level_at_valence_band_top_eV": {"+1": -3.59, "0": null}, "formation_energy_with_fermi_level_in_mid_gap_eV": -1.4, "growth_for_these_energies": {"favours_the_defect": "most", "chemical_potentials_from_elements_at_0_K_eV": {"Li": -1.76}, "in_equilibrium_with": ["solid LiTi₂O₄ from the Materials Project"]}, "unpaired_electrons": {"+1": 0, "0": 1}}, "structure": {"cell": {"a": 12.187, "b": 3.733, "c": 6.561, "beta": 107.01}, "sites": [["Ti", "4i", 0.1007, 0, 0.2097], ["Ti", "4i", 0.1944, 0, 0.7827], ["O", "4i", 0.0583, 0, 0.8705], ["O", "4i", 0.133, 0, 0.5036], ["O", "4i", 0.264, 0, 0.1531], ["O", "4i", 0.3615, 0, 0.7942]], "relaxed_in": "r²SCAN", "starting_structure": "a calculated one from the Materials Project"}, "ground_state": {"method": "r²SCAN", "program": "our DFT code", "energy_above_hull_meV_per_atom": 0, "magnetic_order": "none"}, "notes_on_the_results": {"notes": ["Aligned by the mean electrostatic potential, HSE06's valence-band top lies 0.63 eV below r²SCAN's, and its conduction-band bottom 0.57 eV above r²SCAN's, whose gap is 3.18 eV with the supercell's settings. Unless it is said below, a deep level stays put while those edges move, so its depth changes by that edge's shift.", "It isn't known whether the defect can turn negative.", "At a charge of +1, it has 4 O at 2.17 to 2.35 Å. At a charge of 0 the defect has the localised electron. 29% of its orbital is on one Ti, with 22% in all on three more Ti nearby. The first Ti's 6 bonds to O, of 1.80 to 2.31 Å, change by between −0.02 and +0.04 Å.", "From its element at 0 K, whatever else that would form, it costs 1.76 eV less.", "The following capture's numbers are only for information, and aren't settled, since the energy of one of its two charges isn't. At a charge of 0 the defect can capture a hole from the valence-band top, which frees 4.17 eV. The atoms then move, by 0.7 amu^½ Å in mass-weighted distance, and give 0.38 eV to phonons, so the emission peaks at 3.79 eV. Of that relaxation, 0.22 eV is the correction for the cell's size, mostly for the ions' polarisation beyond it. The motion and its forces are only those within the cell. By the forces that set off that motion, the phonons' mean energy is 91 meV, and so the Huang–Rhys factor is 4.2. That makes the band 0.44 eV wide at half its height in the cold, and 0.45 eV at 300 K. The two states' parabolas cross 9.5 eV up, which is the classical barrier to capture without light. Any error in HSE06's gap passes into these energies.", "At a charge of 0 the electron is loosely trapped. In our tests such ones came out up to 1.1 eV deeper than in HSE06, so that charge's energy and levels aren't settled.", "These numbers aren't settled, and are only for information. With the Fermi level at the valence-band top, the formation energy came out at 0.58 eV at a charge of 0. A localised carrier's energy is from an orbital of the distorted cell without it, and moves with its band edge from r²SCAN to HSE06. Counted from the valence-band top, the runs put the level (+1/0) at 4.17 eV.", "O₂ is taken as no richer than at 1000 K and 1 bar, and all else is at 0 K. With the Fermi level less than 3.59 eV above the valence-band top its energy is below zero, so it would form until it had pushed the Fermi level back.", "Another form of this crystal is 2 meV per atom lower, so this one may be unstable to a distortion that this supercell can't hold."]}, "run_times": {"this_property": ["Our DFT code, r²SCAN single point (12 atoms, 72 k-points): 7 s on 4 vCPUs (AMD EPYC).", "Our DFT code, HSE06 single point with band energies (12 atoms, 36 k-points, bands at 6 k-points): 52 s on 16 vCPUs (AMD EPYC).", "Our DFT code, r²SCAN single point with band energies (12 atoms, 135 k-points, bands at 4 k-points): 7 s on 4 vCPUs (AMD EPYC).", "Our DFT code, r²SCAN DFPT Γ-point phonons, permittivity and Born charges with their ground state (12 atoms, 72 k-points, further k-points of its own for the field's response): 17 s on 16 vCPUs (AMD EPYC).", "pydefect, finite-size charge corrections, 11 runs: 2 to 3 s each on 4 vCPUs (Intel Xeon), summing to 23 s.", "Its runs, timed or not, include those on the perfect crystal, and any on an element, but not those behind its hull of competing phases."]}}